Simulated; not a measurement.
{"formula": "Eu2Nb2O7", "space_group": "C2/m", "property": "effective masses", "method": {"name": "r²SCAN without spin–orbit coupling or phonons, as the bare bands' conductivity masses, averaged over each edge's carriers at 300 K", "program": "The DFT code and BoltzTraP2 26.3.1", "known_error": "We have no test on magnets or on bands as narrow as its holes', whose masses depend strongly on the functional, and whose real carriers often hop as small polarons."}, "notes": ["A carrier's mass is the harmonic mean over directions.", "The distance to the next band is the least at one k-point, among the states within 0.1 eV of the edge.", "A density-of-states mass is that of one band with both spins which would hold as many carriers.", "Spin–orbit coupling on its heavy atoms can change the masses markedly.", "The moments are held in their order, which a real crystal may have lost at 300 K. Another order, even of nearly the same energy, can halve or double a heavy mass.", "r²SCAN puts europium's filled 4f states too high, so the holes here may be theirs where a real crystal's aren't.", "Coordinates of k are in the reciprocal axes of the conventional cell.", "The remaining notes are on the crystal's structure and ground state.", "r²SCAN can make the volume of a compound of divalent Eu 5% too small.", "r²SCAN puts europium's filled 4f states too high, so the real gap may be much wider than r²SCAN's.", "r²SCAN can choose the wrong magnetic order, or give one to a crystal that really has none."], "caution": "Some of these results are doubtful; see the notes after them.", "values": {"electron_mass_mₑ": 2.2, "electron_masses_by_direction_mₑ": {"at 4° from a": 0.98, "at 4° from the normal to the ab plane": 3.5, "along b": 14}, "electron_density_of_states_mass_mₑ": 2.6, "effective_density_of_conduction_states_at_300_K_per_cm3": 1.1e+20, "conduction_bottom_at": "near k = (0.47, 0, 0.41)", "distance_to_the_next_conduction_band_of_its_spin_eV": 0.22, "distance_to_the_conduction_bottom_of_the_other_spin_eV": 0.26, "hole_mass_mₑ": 26, "hole_masses_by_direction_mₑ": {"at 6° from the normal to the ab plane": 20, "at 6° from a": 23, "along b": 48}, "hole_density_of_states_mass_mₑ": 13, "effective_density_of_valence_states_at_300_K_per_cm3": 1.1e+21, "valence_top_at": "zone-boundary point k = (0, 0, 0.5)", "distance_to_the_next_valence_band_of_its_spin_eV": 0.0, "distance_to_the_valence_top_of_the_other_spin_eV": "over 3"}, "structure": {"cell": {"a": 6.89, "b": 10.099, "c": 5.577, "beta": 101.64}, "sites": [["Eu", "4g", 0, 0.313, 0], ["Nb", "4i", 0.2502, 0, 0.3942], ["O", "2c", 0, 0, 0.5], ["O", "4i", 0.4321, 0, 0.7042], ["O", "8j", 0.2261, 0.1542, 0.2112]], "relaxed_in": "r²SCAN", "starting_structure": "a calculated one from the Alexandria database"}, "ground_state": {"method": "r²SCAN", "program": "dft", "energy_above_hull_meV_per_atom": 77, "magnetic_order": "ferromagnetic"}, "notes_on_the_results": {"notes": ["Holes, whose edge lies at the zone-boundary point k = (0, 0, 0.5): 19.5 mₑ at 6° from the normal to the ab plane, 22.7 at 6° from a and 47.6 along b, with a harmonic mean of 25.8. Their density-of-states mass, that of one band with both spins which would hold as many carriers as all their valleys do, is 12.5 mₑ. At the edge's own wavevector, the next band of its spin lies 0.12 eV lower. Among the states within 0.1 eV of the edge, that vertical distance falls to zero. The other spin's edge lies about 4.29 eV lower.", "The gap of these bands, 0.16 eV, is well under HSE06's, 1.22, so their edges may be other states than the real ones, or have other shapes.", "A check of the slopes at some points suggests that the interpolation makes the holes about 10% too heavy.", "The remaining notes are on the crystal's structure and ground state.", "The crystal lies 77 meV per atom above another structure of this formula, one built by analogy with a form of Sr₂Nb₂O₇, in space group Cmc2_1."]}, "run_times": {"this_property": ["r²SCAN single point with band energies, 5 runs (11 atoms, 240 k-points, spin-polarised): from 24 s (bands at 89 k-points) to 40 s (bands at 292 k-points) on 16 vCPUs (Intel Xeon), summing to 2.7 min.", "BoltzTraP2, band interpolation and Boltzmann transport (11 atoms, 18 bands, 598 irreducible k-points): 11 s on 4 vCPUs (AMD EPYC).", "Together these used 44 vCPU-minutes."]}}